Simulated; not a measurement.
{"formula": "CsSbF6", "space_group": "R-3", "property": "Bader charges", "method": {"name": "r²SCAN, with Bader's analysis of the density", "program": "our DFT code", "known_error": "In our tests on over 100 crystals, our DFT code's and VASP's mean charges of an element differed by 0.01 e in the median, and by about 0.3 e at most, in perchlorates, where our DFT code's match a calculation with all the electrons."}, "notes": ["A Bader charge is not an oxidation state: in a salt it's usually smaller, and in an alloy it also counts how the atoms share the space.", "Our own script averages the atoms' charges, and gives any maximum of the density on a bond between two like atoms of a non-metal or metalloid to those atoms.", "The values leave out spin–orbit coupling.", "The remaining notes are on the crystal's structure and ground state.", "The gap of a halide in r²SCAN is typically 25 to 35% too narrow, by our tests."], "values": {"mean_charges_e": {"Cs": 0.96, "Sb": 3.4, "F": -0.73}, "mean_basin_volumes_Å3": {"Cs": 35.6, "Sb": 8.2, "F": 16.8}}, "structure": {"cell": {"a": 7.867, "c": 8.088}, "sites": [["Cs", "3a", 0, 0, 0], ["Sb", "3b", 0, 0, 0.5], ["F", "18f", 0.051, 0.2156, 0.6376]], "relaxed_in": "r²SCAN", "starting_structure": "a measured one from the Crystallography Open Database"}, "ground_state": {"method": "r²SCAN", "program": "our DFT code", "energy_above_hull_meV_per_atom": 0, "magnetic_order": "none"}, "run_times": {"this_property": ["Our DFT code, r²SCAN single point with Bader charges (8 atoms, 275 k-points): 9 s on 4 vCPUs (AMD EPYC)."]}}